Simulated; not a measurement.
{"formula": "Ga7AlSb8", "space_group": "F-43m", "property": "point defect", "of": {"defect": "Ga vacancy", "site": ["Ga", "4a", 0, 0, 0]}, "method": {"name": "r²SCAN+rVV10 supercell at one k-point, searched from several starting structures in PBEsol, corrected for its size, and set against HSE06's band edges, with the energies of the states that are stable or nearly so from a larger supercell of 128 atoms", "program": "VASP 6.6.1, with our DFT code for the band edges and the permittivity, and pydefect 0.10.1 for the correction", "known_error": "This sort of defect wasn't checked systematically, but donors' levels deeper than 0.1 eV were 0.4 eV from measured ones on average, and anion vacancies' 0.6 eV; formation energies were 0.5 eV off for Schottky and Frenkel pairs, nearly all in halides, and a like calculation of neutral oxygen vacancies was 0.8 eV off; those tests had no larger supercell."}, "notes": ["At a charge of −1 or above, the vacancy's holes can bond the anions around it in many ways. So further starting structures brought those anions together, or moved one towards the empty site. The most promising new structures, if any, were also relaxed in r²SCAN+rVV10, and count where it finds them clearly lower. A still lower one isn't ruled out.", "The remaining notes are on the crystal's structure and ground state.", "Without spin–orbit coupling, a narrow gap in r²SCAN+rVV10 of a compound of Sb, Te, Hg or Tl can be too wide as well as too narrow.", "With spin–orbit coupling a gap in r²SCAN+rVV10 is usually too narrow, so it needn't be nearer the real one than the gap without."], "values": {"host_band_gap_eV": 0.93, "stable_charges": [0, -1, -3], "transition_levels": [{"charges": "0/-1", "above_valence_band_eV": 0.02, "below_conduction_band_eV": 0.91, "kind": "shallow acceptor"}, {"charges": "-1/-3", "above_valence_band_eV": 0.55, "below_conduction_band_eV": 0.38}], "formation_energy_with_fermi_level_at_valence_band_top_eV": {"0": 1.97, "-1": 1.99, "-3": 3.09}, "formation_energy_with_fermi_level_in_mid_gap_eV": 1.53, "growth_for_these_energies": {"favours_the_defect": "most", "chemical_potentials_from_elements_at_0_K_eV": {"Ga": -0.41}, "in_equilibrium_with": ["elemental Sb", "solid GaSb from the Materials Project"]}, "opposite_growth": {"chemical_potentials_from_elements_at_0_K_eV": {"Ga": 0.0}, "in_equilibrium_with": ["elemental Ga"], "adds_to_formation_energy_eV": 0.41}}, "structure": {"cell": {"a": 12.222}, "sites": [["Ga", "4a", 0, 0, 0], ["Ga", "24g", 0.0002, 0.25, 0.25], ["Al", "4b", 0.5, 0.5, 0.5], ["Sb", "16e", 0.3746, 0.3746, 0.3746], ["Sb", "16e", 0.875, 0.875, 0.875]], "relaxed_in": "r²SCAN+rVV10", "starting_structure": "an ordered model of a disordered alloy, made by putting other elements into a structure from the Materials Project or the Crystallography Open Database and relaxing it with the learned potential PET-OMat"}, "ground_state": {"method": "r²SCAN+rVV10", "program": "our DFT code", "energy_above_hull_meV_per_atom": 1, "magnetic_order": "none"}, "notes_on_the_results": {"notes": ["Charges from +1 to −3 were calculated, in a supercell of 64 atoms whose images lie 12.2 Å apart. There, at one mean-value k-point, away from Γ, VASP relaxed 33 defect structures with PBEsol, and then, with r²SCAN+rVV10, the best at each charge that the defect held. A relaxation stops, often at its first step in the second functional, once it is predicted to gain under 4 meV more in the first or 8 meV in the second, and that gain is counted. One that runs out of steps may have up to 50 meV left. The size correction (after Kumagai and Oba) uses a static permittivity of 15.6. Each of two sites of Ga had its own search through the charges. The numbers here are for the site Ga1, on which the defect costs least in r²SCAN+rVV10, to within 0.1 eV, in mid-gap.", "Aligned by the mean electrostatic potential, HSE06's valence-band top lies 0.15 eV below r²SCAN+rVV10's, and its conduction-band bottom 0.22 eV above r²SCAN+rVV10's, whose gap is 0.56 eV with the supercell's settings. These values leave out spin–orbit coupling, which narrows the ground state's gap by 0.21 eV. Unless it is said below, a deep level stays put while those edges move, so its depth changes by that edge's shift.", "With r²SCAN+rVV10, VASP also relaxed the states that are stable or nearly so in a larger supercell, of 128 atoms whose images lie 17.3 Å apart, and corrected them likewise. That changed their energies by −1.05 eV at −1 and +0.04 eV at −3. The results include those changes, while the structures and any other state's energy are the first cell's. Counting from the valence-band top, the first cell alone gave (0/−1) shallow, about 0.019 eV from the valence-band top by a hydrogen-like model; (−1/−2) shallow, about 0.076 eV from the valence-band top by a hydrogen-like model; (−2/−3) shallow, about 0.17 eV from the valence-band top by a hydrogen-like model. A still larger cell might move (−1/−3) and the formation energy by up to as much again, either way.", "The level (0/−1) is shallow: no deeper state of its hole was found by a search that began in PBEsol, and a hydrogen-like model with a calculated band mass of 0.34 free-electron masses binds it by roughly 0.019 eV. The level (−1/−3) takes more than one electron at once (negative U), and there the charge −2 lies 0.38 eV higher by a hydrogen-like estimate.", "At a charge of −3, its 4 nearest Sb (at first 2.65 Å away) move by 0.3 to 0.5 Å inwards. At a charge of −1, one Sb atom nearby moves 2.2 Å, into the empty site, and then has 3 Sb at 2.89 to 2.92 Å and 1 Ga at 3.30 Å.", "These energies put the crystal 1 meV per atom above its competing phases of other formulas, which is within the functional's error, so it is taken as level with them, which narrows the chemical potentials' range or fixes them.", "The levels on the other site are only for information, and are from r²SCAN+rVV10's energies in the first supercell, counted from HSE06's valence-band top. On Ga2 it costs 0.05 eV more in mid-gap, and has (0/−1) shallow, about 0.019 eV from the valence-band top by a hydrogen-like model; (−1/−2) shallow, about 0.076 eV from the valence-band top by a hydrogen-like model; (−2/−3) shallow, about 0.17 eV from the valence-band top by a hydrogen-like model.", "At a charge of −1 it has in effect become Sb on Ga's site beside a vacancy of Sb. No barrier to that change was calculated, so a plain vacancy may persist, with other levels. At a charge of −1 the larger supercell changed the energy by far more than is usual, so the two cells may have relaxed to different structures, and the energies and levels there are less sure. Only the nearest neighbours are listed, so longer bonds may be left out. An element's sites are numbered in the order in which the structure lists them."]}, "run_times": {"this_property": ["Our DFT code, r²SCAN single point, 2 runs (16 atoms): 11 s (3×3×3 k-mesh) and 19 s (5×5×5 k-mesh) on 4 vCPUs (AMD EPYC).", "Our DFT code, r²SCAN single point with band energies (16 atoms, 4×4×4 k-mesh, bands at 32 k-points): 13 s on 16 vCPUs (AMD EPYC).", "Our DFT code, r²SCAN single point with band energies, 3 runs (16 atoms, 4×4×4 k-mesh): from 15 s (bands at 4 k-points) to 25 s (bands at 11 k-points) on 4 vCPUs (AMD EPYC), summing to 61 s.", "Our DFT code, HSE06 single point with band energies (16 atoms, 4×4×4 k-mesh, bands at 1 k-point): 1.8 min on 16 vCPUs (AMD EPYC).", "Our DFT code, r²SCAN DFPT Γ-point phonons, permittivity and Born charges with their ground state (16 atoms, 5×5×5 k-mesh, further k-points of its own for the field's response): 2.7 min on 16 vCPUs (AMD EPYC).", "pydefect, finite-size charge corrections, 37 runs: 2 to 3 s each on 4 vCPUs, summing to 83 s.", "Its runs, timed or not, include those on the perfect crystal, and any on an element, but not those behind its hull of competing phases."]}}